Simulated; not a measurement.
{"material": "ScPd on InP(001)", "family": "metallic compounds on III–V and II–VI semiconductors", "design": {"semiconductor": "InP", "face": "(001)", "contact": "ScPd"}, "name": "ScPd on InP(001)", "semiconductor": "InP", "semiconductor_face": "(001)", "contact": "ScPd", "contact_structure": "relaxed from COD 1523179", "contact_space_group": "Pm-3m", "spin": "none, so any magnetic order is left out", "terminating_element": null, "segregated_element": null, "method": "Periodic cells of alternating semiconductor and contact, each with two interfaces and its own orientation of the contact, which takes the strain. The learned potential PET-MAD chose each cell's endings and arrangement. Our DFT code then relaxed all but the semiconductor's middle in r²SCAN (PAW, 480 eV). A barrier joins r²SCAN's Fermi level to the bulk's HSE06 band edges through the electrostatic potential in that middle, with spin–orbit coupling in the valence edge. It and the interface energy are means of the cell's two interfaces. The interface energy is against the bulk semiconductor and the strained contact, whose strain energy is the learned potential's, at the chemical potentials given, which are in the middle of any range that is left free, and against the pure element for any added atoms. That with no reservoir has each cell at the potentials that favour it least, of those that the two crystals allow. A relaxation has settled once its forces are under 0.12 eV/Å and the next step promises under 0.03 eV, or once they are under 0.35 eV/Å and two steps have gained under 0.03 eV.", "check_against_measurements": {"summary": "This method failed its comparison with measurements on such contacts. Against 47 published barriers of cleanly laid contacts on III–V crystals, nearly all pure metals and two on an antimony-covered face, it was 0.30 eV off (root mean square), and 0.19 eV too low on average. The difference between two contacts on one crystal was 0.22 eV off, which is worse than the 0.17 eV of predicting none, though the difference between two semiconductors under one metal did beat that. These compounds, the ordered alloys and interface energies are unchecked. So these values are this method's, and aren't known to be a real contact's.", "properties": {}}, "notes": ["every interface is clean and at 0 K; the search lets the outer 3 to 4 Å of each crystal mix, which for a reactive metal can take up most or all of the contact, as that may be only 11 Å thick", "the search is short and can miss the lowest arrangement, and the barriers have no image lowering or band bending", "the k-mesh is shifted to leave out the zone's centre, so states at a band's very edge aren't sampled; a negative barrier means that the Fermi level lies in the band, and its size is rough", "VASP supplied the band edges' small steps from the k-mesh to the true extrema, and the spin–orbit shift"], "caution": "Some of these results are doubtful; see the notes after them.", "electron_barrier_eV": 0.05, "hole_barrier_eV": 1.28, "hse06_band_gap_eV": 1.34, "interface_energy_J_per_m2": -0.32, "interface_energy_with_no_reservoir_J_per_m2": 0.19, "values_are": "means over the cells", "cells_without_a_result": 0, "barrier_standard_error_eV": 0.17, "barrier_standard_error_is": "from these cells' scatter", "chemical_potentials_against_the_elements_eV": {"In": -0.38, "P": -0.38, "Sc": -0.93, "Pd": -0.93}, "cells": [{"contact_face": "(100)", "contact_strains_percent": [0.2, 0.2], "area_angstrom2": 87.1, "formula": "In40P46Pd32Sc35", "electron_barrier_eV": 0.23, "hole_barrier_eV": 1.11, "interface_energy_J_per_m2": -0.34, "k_mesh": [4, 4, 1], "largest_force_eV_per_angstrom": 0.109, "relaxation_settled": true, "thickest_mixed_layer_angstrom": 3.7, "contact_atoms": 67, "contact_atoms_over_3.6_angstrom_from_the_semiconductors": 29, "structure_from_the_learned_potential": {"lattice_angstrom": [[4.174, 8.349, 0.0], [-8.349, 4.174, 0.0], [-0.573, -4.346, 37.947]], "species": ["Pd", "Pd", "Pd", "Pd", "Pd", "Pd", "Pd", "Pd", "P", "Sc", "Sc", "Sc", "Sc", "Sc", "Sc", "P", "Sc", "Pd", "Pd", "P", "P", "P", "P", "Pd", "Pd", "Sc", "In", "Sc", "In", "In", "In", "In", "P", "P", "P", "P", "P", "In", "In", "In", "In", "In", "P", "P", "P", "P", "P", "In", "In", "In", "In", "In", "P", "P", "P", "P", "P", "In", "In", "In", "In", "In", "P", "P", "P", "P", "P", "In", "In", "In", "In", "In", "P", "P", "P", "P", "P", "In", "In", "In", "In", "In", "P", "P", "P", "P", "P", "In", "In", "In", "In", "In", "P", "P", "P", "P", "P", "In", "In", "In", "In", "Sc", "In", "Sc", "Pd", "P", "Pd", "Pd", "Pd", "P", "P", "P", "P", "Sc", "Sc", "Sc", "Sc", "Sc", "Sc", "Sc", "Sc", "Pd", "Pd", "Pd", "Pd", "Pd", "Pd", "Pd", "Pd", "Sc", "Sc", "Sc", "Sc", "Sc", "Sc", "Sc", "Sc", "Pd", "Pd", "Pd", "Pd", "Pd", "Pd", "Pd", "Pd", "Sc", "Sc", "Sc", "Sc", "Sc", "Sc", "Sc", "Sc"], "cartesian_positions_angstrom": [[-3.103, 6.761, -15.967], [-6.478, 5.601, -16.001], [0.08, 7.834, -15.894], [-4.174, 10.052, -15.894], [0.779, 4.82, -15.896], [-2.153, 3.822, -15.71], [-5.084, 2.782, -15.633], [-1.0, 0.456, -15.574], [-5.496, 7.932, -14.593], [-4.581, 5.328, -14.049], [-2.814, 1.804, -13.959], [-3.105, 11.916, -13.986], [2.137, 6.388, -13.929], [0.369, 2.737, -13.903], [-1.326, 5.847, -13.859], [-0.545, 8.384, -13.674], [-3.128, 8.658, -13.647], [-0.909, 10.814, -12.747], [3.242, 8.764, -12.519], [0.37, 4.787, -12.264], [-6.546, 5.43, -12.27], [-3.321, 6.537, -12.09], [-4.311, 10.396, -11.912], [0.504, 7.18, -11.885], [-1.528, 3.291, -11.654], [-5.633, 7.872, -11.732], [0.996, 9.671, -10.876], [-4.436, 4.491, -10.821], [-2.13, 10.389, -10.341], [-1.496, 6.456, -10.221], [0.219, 1.782, -10.189], [2.077, 6.351, -9.951], [-2.122, 4.145, -9.226], [-6.24, 8.137, -9.058], [-6.28, 4.234, -8.916], [-2.115, 8.431, -8.732], [2.094, 8.52, -8.698], [-0.015, 8.37, -7.261], [-4.119, 4.166, -7.458], [-4.265, 8.283, -7.398], [0.048, 0.016, -7.251], [-0.054, 4.152, -7.552], [-4.162, 2.145, -5.891], [-4.174, 6.218, -5.92], [-4.186, 10.384, -5.913], [0.01, 2.161, -5.912], [-0.01, 6.193, -5.944], [2.087, 6.262, -4.428], [-2.087, 2.087, -4.428], [-2.087, 6.262, -4.428], [-2.087, 10.436, -4.428], [-6.262, 6.262, -4.428], [2.087, 8.349, -2.952], [-2.087, 4.174, -2.952], [-2.087, 8.349, -2.952], [-6.262, 4.174, -2.952], [2.087, 4.174, -2.952], [-4.174, 8.349, -1.476], [0.0, 0.0, -1.476], [0.0, 4.174, -1.476], [0.0, 8.349, -1.476], [-4.174, 4.174, -1.476], [-4.174, 10.436, 0.0], [0.0, 2.087, 0.0], [0.0, 6.262, 0.0], [-4.174, 2.087, 0.0], [-4.174, 6.262, 0.0], [-2.087, 6.262, 1.476], [-2.087, 10.436, 1.476], [-6.262, 6.262, 1.476], [2.087, 6.262, 1.476], [-2.087, 2.087, 1.476], [-2.087, 8.349, 2.952], [-6.262, 4.174, 2.952], [2.087, 4.174, 2.952], [2.087, 8.349, 2.952], [-2.087, 4.174, 2.952], [0.0, 4.174, 4.428], [0.0, 8.349, 4.428], [-4.174, 4.174, 4.428], [-4.174, 8.349, 4.428], [0.0, 0.0, 4.428], [-0.025, 6.253, 5.921], [-4.126, 2.096, 5.905], [-4.165, 6.241, 5.954], [-4.207, 10.442, 5.898], [0.012, 2.094, 5.904], [-6.276, 6.315, 7.405], [2.067, 6.26, 7.387], [-2.048, 2.107, 7.386], [-2.082, 6.174, 7.443], [-2.078, 10.397, 7.291], [-2.179, 8.326, 8.785], [-6.392, 4.112, 8.814], [1.939, 4.234, 8.956], [2.043, 8.375, 8.934], [-1.946, 4.125, 9.117], [-4.193, 8.721, 10.395], [-4.328, 3.702, 10.297], [-0.241, 8.606, 10.361], [-4.205, 11.62, 10.443], [-1.863, 1.92, 10.771], [-6.25, 6.19, 10.864], [0.114, 4.729, 10.823], [-3.334, 6.135, 11.274], [-1.101, 6.649, 12.149], [0.001, 10.398, 12.392], [1.442, 7.831, 12.484], [0.069, 0.816, 12.494], [2.435, 4.691, 12.813], [-0.691, 3.228, 12.72], [-2.439, 9.873, 13.008], [-4.77, 5.565, 13.13], [-2.629, 4.524, 13.808], [-3.658, 7.756, 13.597], [-4.703, 10.959, 13.752], [-6.862, 6.721, 14.033], [-5.84, 3.585, 14.124], [-1.871, 1.417, 14.166], [-0.613, 8.489, 14.116], [0.379, 5.542, 14.038], [-5.674, 8.818, 15.512], [-3.826, 2.534, 15.709], [-7.984, 4.656, 15.674], [-2.698, 9.756, 15.668], [1.53, 7.55, 15.695], [-0.697, 3.512, 15.824], [-4.717, 5.67, 15.739], [-1.694, 6.492, 15.774], [-3.731, 7.711, 17.216], [-2.726, 4.53, 17.354], [0.46, 5.564, 17.312], [-6.85, 6.682, 17.282], [-5.866, 3.549, 17.332], [-0.613, 8.72, 17.313], [-1.685, 1.422, 17.357], [-4.756, 10.822, 17.243], [-2.711, 9.811, 18.897], [-1.605, 6.592, 18.963], [1.465, 7.641, 18.894], [-5.818, 8.756, 18.928], [-4.792, 5.566, 18.937], [-3.836, 2.505, 18.949], [-0.578, 3.549, 19.019], [-7.92, 4.564, 18.925], [-3.736, 7.644, 20.522], [-2.642, 4.609, 20.707], [0.49, 5.612, 20.661], [-6.847, 6.664, 20.568], [-5.87, 3.508, 20.665], [-0.625, 8.686, 20.574], [-1.699, 1.451, 20.539], [-4.87, 10.815, 20.608]]}, "structure_relaxed_in_r2scan": {"lattice_angstrom": [[4.174, 8.349, 0.0], [-8.349, 4.174, 0.0], [-0.583, -4.343, 37.986]], "species": ["Pd", "Pd", "Pd", "Pd", "Pd", "Pd", "Pd", "Pd", "P", "Sc", "Sc", "Sc", "Sc", "Sc", "Sc", "P", "Sc", "Pd", "Pd", "P", "P", "P", "P", "Pd", "Pd", "Sc", "In", "Sc", "In", "In", "In", "In", "P", "P", "P", "P", "P", "In", "In", "In", "In", "In", "P", "P", "P", "P", "P", "In", "In", "In", "In", "In", "P", "P", "P", "P", "P", "In", "In", "In", "In", "In", "P", "P", "P", "P", "P", "In", "In", "In", "In", "In", "P", "P", "P", "P", "P", "In", "In", "In", "In", "In", "P", "P", "P", "P", "P", "In", "In", "In", "In", "In", "P", "P", "P", "P", "P", "In", "In", "In", "In", "Sc", "In", "Sc", "Pd", "P", "Pd", "Pd", "Pd", "P", "P", "P", "P", "Sc", "Sc", "Sc", "Sc", "Sc", "Sc", "Sc", "Sc", "Pd", "Pd", "Pd", "Pd", "Pd", "Pd", "Pd", "Pd", "Sc", "Sc", "Sc", "Sc", "Sc", "Sc", "Sc", "Sc", "Pd", "Pd", "Pd", "Pd", "Pd", "Pd", "Pd", "Pd", "Sc", "Sc", "Sc", "Sc", "Sc", "Sc", "Sc", "Sc"], "cartesian_positions_angstrom": [[-3.128, 6.842, -15.944], [-6.457, 5.588, -16.029], [0.018, 7.898, -15.944], [-4.19, 9.957, -15.876], [0.809, 4.801, -15.897], [-2.122, 3.84, -15.724], [-5.026, 2.736, -15.643], [-0.967, 0.404, -15.586], [-5.446, 7.979, -14.547], [-4.578, 5.367, -14.06], [-2.749, 1.794, -13.984], [-3.073, 11.887, -13.992], [2.128, 6.387, -13.9], [0.42, 2.729, -13.922], [-1.324, 5.801, -13.827], [-0.476, 8.328, -13.707], [-3.061, 8.691, -13.559], [-0.84, 10.775, -12.762], [3.292, 8.735, -12.52], [0.372, 4.743, -12.261], [-6.505, 5.408, -12.298], [-3.309, 6.548, -12.069], [-4.385, 10.41, -11.89], [0.447, 7.151, -11.866], [-1.573, 3.324, -11.713], [-5.636, 7.874, -11.726], [1.064, 9.606, -10.903], [-4.428, 4.476, -10.867], [-2.142, 10.392, -10.402], [-1.509, 6.489, -10.16], [0.187, 1.796, -10.243], [2.015, 6.349, -9.922], [-2.125, 4.156, -9.224], [-6.26, 8.129, -9.043], [-6.293, 4.251, -8.943], [-2.133, 8.482, -8.718], [2.088, 8.516, -8.653], [-0.031, 8.38, -7.252], [-4.13, 4.181, -7.478], [-4.278, 8.296, -7.394], [0.059, 0.008, -7.255], [-0.068, 4.159, -7.551], [-4.169, 2.16, -5.881], [-4.175, 6.224, -5.913], [-4.188, 10.391, -5.889], [0.012, 2.16, -5.906], [-0.018, 6.198, -5.931], [2.087, 6.262, -4.428], [-2.087, 2.087, -4.428], [-2.087, 6.262, -4.428], [-2.087, 10.436, -4.428], [-6.262, 6.262, -4.428], [2.087, 8.349, -2.952], [-2.087, 4.174, -2.952], [-2.087, 8.349, -2.952], [-6.262, 4.174, -2.952], [2.087, 4.174, -2.952], [-4.174, 8.349, -1.476], [0.0, 0.0, -1.476], [0.0, 4.174, -1.476], [0.0, 8.349, -1.476], [-4.174, 4.174, -1.476], [-4.174, 10.436, 0.0], [0.0, 2.087, 0.0], [0.0, 6.262, 0.0], [-4.174, 2.087, 0.0], [-4.174, 6.262, 0.0], [-2.087, 6.262, 1.476], [-2.087, 10.436, 1.476], [-6.262, 6.262, 1.476], [2.087, 6.262, 1.476], [-2.087, 2.087, 1.476], [-2.087, 8.349, 2.952], [-6.262, 4.174, 2.952], [2.087, 4.174, 2.952], [2.087, 8.349, 2.952], [-2.087, 4.174, 2.952], [0.0, 4.174, 4.428], [0.0, 8.349, 4.428], [-4.174, 4.174, 4.428], [-4.174, 8.349, 4.428], [0.0, 0.0, 4.428], [-0.027, 6.255, 5.9], [-4.11, 2.099, 5.88], [-4.169, 6.242, 5.943], [-4.195, 10.44, 5.885], [0.022, 2.091, 5.886], [-6.278, 6.299, 7.411], [2.06, 6.26, 7.373], [-2.033, 2.113, 7.375], [-2.078, 6.168, 7.444], [-2.054, 10.407, 7.276], [-2.117, 8.343, 8.751], [-6.381, 4.102, 8.811], [1.951, 4.223, 8.913], [2.043, 8.372, 8.892], [-1.896, 4.112, 9.089], [-4.166, 8.718, 10.305], [-4.306, 3.762, 10.286], [-0.222, 8.551, 10.387], [-4.204, 11.633, 10.403], [-1.874, 1.919, 10.746], [-6.198, 6.239, 10.923], [0.169, 4.683, 10.861], [-3.37, 6.158, 11.278], [-1.164, 6.582, 12.191], [0.007, 10.41, 12.324], [1.401, 7.838, 12.531], [0.077, 0.804, 12.475], [2.373, 4.672, 12.665], [-0.711, 3.179, 12.68], [-2.449, 9.89, 12.932], [-4.725, 5.611, 13.272], [-2.598, 4.499, 13.796], [-3.691, 7.829, 13.524], [-4.724, 10.951, 13.703], [-6.884, 6.751, 14.021], [-5.859, 3.585, 14.089], [-1.886, 1.412, 14.159], [-0.649, 8.484, 14.089], [0.384, 5.537, 14.049], [-5.764, 8.822, 15.591], [-3.825, 2.511, 15.734], [-7.972, 4.618, 15.673], [-2.685, 9.777, 15.656], [1.497, 7.587, 15.695], [-0.656, 3.531, 15.863], [-4.76, 5.629, 15.822], [-1.676, 6.524, 15.83], [-3.753, 7.72, 17.233], [-2.713, 4.53, 17.355], [0.465, 5.571, 17.335], [-6.864, 6.66, 17.317], [-5.88, 3.534, 17.344], [-0.626, 8.721, 17.328], [-1.681, 1.425, 17.368], [-4.773, 10.82, 17.266], [-2.745, 9.783, 18.931], [-1.613, 6.625, 19.004], [1.476, 7.668, 18.923], [-5.808, 8.734, 19.008], [-4.804, 5.559, 18.971], [-3.824, 2.503, 18.971], [-0.58, 3.541, 19.047], [-7.939, 4.542, 18.975], [-3.739, 7.614, 20.588], [-2.638, 4.634, 20.71], [0.504, 5.623, 20.681], [-6.866, 6.68, 20.632], [-5.893, 3.488, 20.688], [-0.614, 8.682, 20.632], [-1.706, 1.463, 20.609], [-4.88, 10.807, 20.667]]}}, {"contact_face": "(110)", "contact_strains_percent": [0.2, -5.5], "area_angstrom2": 87.1, "formula": "In40P46Pd33Sc37", "electron_barrier_eV": -0.12, "hole_barrier_eV": 1.45, "interface_energy_J_per_m2": -0.31, "rough_electron_barriers_at_the_semiconductors_upper_and_lower_faces_from_the_field_in_its_middle_eV": [-0.23, -0.01], "k_mesh": [4, 4, 1], "largest_force_eV_per_angstrom": 0.086, "relaxation_settled": true, "thickest_mixed_layer_angstrom": 3.3, "contact_atoms": 70, "contact_atoms_over_3.6_angstrom_from_the_semiconductors": 30, "structure_from_the_learned_potential": {"lattice_angstrom": [[4.174, 8.349, 0.0], [-8.349, 4.174, 0.0], [-2.085, -2.232, 38.939]], "species": ["Pd", "Pd", "Pd", "Pd", "Sc", "Sc", "Sc", "Sc", "Pd", "Sc", "Pd", "Sc", "Pd", "P", "Pd", "Pd", "P", "Pd", "Sc", "Sc", "Sc", "P", "Sc", "Pd", "Sc", "P", "P", "Sc", "In", "In", "In", "In", "In", "P", "P", "P", "P", "P", "In", "In", "In", "In", "In", "P", "P", "P", "P", "P", "In", "In", "In", "In", "In", "P", "P", "P", "P", "P", "In", "In", "In", "In", "In", "P", "P", "P", "P", "P", "In", "In", "In", "In", "In", "P", "P", "P", "P", "P", "In", "In", "In", "In", "In", "P", "P", "P", "P", "P", "In", "In", "In", "In", "In", "P", "P", "P", "P", "P", "In", "In", "In", "In", "In", "Sc", "Sc", "P", "P", "Pd", "Sc", "Sc", "Pd", "Sc", "Sc", "Sc", "P", "Pd", "Pd", "P", "P", "P", "Sc", "Pd", "Pd", "Sc", "Sc", "Pd", "Sc", "Sc", "Sc", "Pd", "Pd", "Pd", "Sc", "Pd", "Sc", "Pd", "Sc", "Pd", "Sc", "Pd", "Sc", "Pd", "Sc", "Pd", "Sc", "Pd", "Sc", "Pd", "Sc", "Pd", "Sc", "Pd", "Sc", "Pd", "Sc", "Pd"], "cartesian_positions_angstrom": [[-1.881, 6.328, -16.148], [-4.723, 7.674, -16.032], [-1.266, 0.907, -15.981], [-6.587, 3.438, -15.866], [-1.396, 3.659, -15.885], [-4.274, 4.886, -15.932], [0.565, 7.738, -15.728], [-4.939, 10.642, -15.638], [-3.989, 2.127, -15.587], [-7.064, 6.238, -15.52], [1.002, 5.023, -15.563], [-2.384, 8.868, -15.19], [-3.479, 6.308, -13.821], [-2.937, 3.881, -13.779], [-8.228, 4.273, -13.676], [0.027, 3.375, -13.475], [-0.388, 8.689, -13.396], [1.861, 6.846, -13.341], [-0.782, 5.993, -13.389], [-5.501, 8.379, -13.367], [-2.211, 1.465, -13.312], [-3.756, 10.304, -13.223], [-5.429, 3.047, -13.289], [-6.106, 5.701, -12.78], [-2.515, 8.568, -11.785], [-0.074, 1.786, -11.702], [-4.21, 6.665, -11.604], [-4.023, 11.872, -10.936], [1.317, 6.071, -10.805], [-1.762, 6.051, -10.36], [-1.077, 10.7, -10.359], [-2.355, 2.094, -10.196], [-6.314, 6.306, -10.052], [-2.018, 8.444, -9.073], [2.171, 8.129, -9.045], [2.013, 4.344, -8.904], [-6.35, 4.124, -8.779], [-2.071, 4.159, -8.719], [0.044, 8.309, -7.5], [-4.192, 4.192, -7.292], [-4.131, 8.406, -7.527], [-0.108, -0.051, -7.295], [0.036, 4.19, -7.3], [-4.165, 2.034, -5.942], [-4.18, 6.344, -5.951], [-4.17, 10.378, -5.897], [-0.002, 2.068, -5.9], [0.001, 6.303, -5.902], [2.087, 6.262, -4.428], [-2.087, 2.087, -4.428], [-2.087, 6.262, -4.428], [-2.087, 10.436, -4.428], [-6.262, 6.262, -4.428], [2.087, 8.349, -2.952], [-2.087, 4.174, -2.952], [-2.087, 8.349, -2.952], [-6.262, 4.174, -2.952], [2.087, 4.174, -2.952], [-4.174, 8.349, -1.476], [0.0, 0.0, -1.476], [0.0, 4.174, -1.476], [0.0, 8.349, -1.476], [-4.174, 4.174, -1.476], [-4.174, 10.436, 0.0], [0.0, 2.087, 0.0], [0.0, 6.262, 0.0], [-4.174, 2.087, 0.0], [-4.174, 6.262, 0.0], [-2.087, 6.262, 1.476], [-2.087, 10.436, 1.476], [-6.262, 6.262, 1.476], [2.087, 6.262, 1.476], [-2.087, 2.087, 1.476], [-2.087, 8.349, 2.952], [-6.262, 4.174, 2.952], [2.087, 4.174, 2.952], [2.087, 8.349, 2.952], [-2.087, 4.174, 2.952], [0.0, 4.174, 4.428], [0.0, 8.349, 4.428], [-4.174, 4.174, 4.428], [-4.174, 8.349, 4.428], [0.0, 0.0, 4.428], [0.017, 6.25, 5.959], [-4.175, 2.09, 5.933], [-4.189, 6.248, 5.912], [-4.165, 10.441, 5.926], [-0.008, 2.099, 5.891], [-6.286, 6.43, 7.33], [2.131, 6.297, 7.426], [-2.071, 2.049, 7.356], [-2.115, 6.206, 7.381], [-2.088, 10.369, 7.406], [-2.179, 8.26, 8.84], [-6.442, 4.307, 8.801], [-1.916, 4.066, 8.958], [2.158, 8.383, 8.998], [-6.198, 8.436, 9.04], [-4.236, 4.026, 9.972], [-0.107, 7.732, 10.264], [-3.998, 8.794, 10.685], [-4.081, 12.079, 10.64], [0.199, 4.869, 10.809], [-6.237, 6.369, 10.73], [-1.981, 2.08, 10.846], [-0.393, 10.142, 11.271], [-4.191, 5.441, 12.089], [0.185, 2.742, 12.43], [-2.493, 10.554, 12.868], [-1.354, 5.25, 13.515], [-6.422, 4.978, 13.356], [-4.581, 7.512, 13.492], [3.381, 8.413, 13.436], [0.173, 9.297, 13.585], [-1.843, 2.475, 13.701], [1.447, 4.801, 13.926], [-4.021, 3.693, 13.737], [1.151, 7.131, 14.077], [-2.068, 7.806, 13.95], [-4.582, 10.094, 14.103], [0.375, 2.373, 15.355], [-3.535, 11.914, 15.739], [-2.875, 6.268, 15.998], [-5.327, 4.875, 15.818], [-3.155, 9.079, 16.003], [2.067, 9.078, 15.855], [-0.437, 7.531, 16.084], [2.351, 6.205, 16.218], [-2.53, 3.459, 16.06], [-0.763, 10.459, 16.042], [-5.605, 7.612, 16.274], [-0.163, 4.868, 16.352], [-1.543, 5.544, 18.514], [0.913, 6.86, 18.532], [0.604, 9.673, 18.312], [-1.125, 2.708, 18.287], [-4.243, 6.903, 18.42], [-1.833, 8.374, 18.386], [-2.233, 11.129, 18.306], [-3.987, 4.138, 18.266], [1.28, 4.047, 18.572], [-4.62, 9.679, 18.525], [3.406, 8.366, 18.224], [-6.76, 5.523, 18.148], [-2.523, 3.467, 20.653], [-0.1, 4.851, 20.916], [-0.521, 7.661, 20.785], [1.968, 8.97, 20.648], [-5.383, 4.898, 20.619], [-2.961, 6.249, 21.012], [-3.235, 8.942, 20.818], [-0.789, 10.453, 20.624], [0.137, 2.044, 20.848], [-5.653, 7.61, 21.016], [2.358, 6.245, 20.831], [-3.617, 11.792, 20.708]]}, "structure_relaxed_in_r2scan": {"lattice_angstrom": [[4.174, 8.349, 0.0], [-8.349, 4.174, 0.0], [-2.096, -2.212, 39.014]], "species": ["Pd", "Pd", "Pd", "Pd", "Sc", "Sc", "Sc", "Sc", "Pd", "Sc", "Pd", "Sc", "Pd", "P", "Pd", "Pd", "P", "Pd", "Sc", "Sc", "Sc", "P", "Sc", "Pd", "Sc", "P", "P", "Sc", "In", "In", "In", "In", "In", "P", "P", "P", "P", "P", "In", "In", "In", "In", "In", "P", "P", "P", "P", "P", "In", "In", "In", "In", "In", "P", "P", "P", "P", "P", "In", "In", "In", "In", "In", "P", "P", "P", "P", "P", "In", "In", "In", "In", "In", "P", "P", "P", "P", "P", "In", "In", "In", "In", "In", "P", "P", "P", "P", "P", "In", "In", "In", "In", "In", "P", "P", "P", "P", "P", "In", "In", "In", "In", "In", "Sc", "Sc", "P", "P", "Pd", "Sc", "Sc", "Pd", "Sc", "Sc", "Sc", "P", "Pd", "Pd", "P", "P", "P", "Sc", "Pd", "Pd", "Sc", "Sc", "Pd", "Sc", "Sc", "Sc", "Pd", "Pd", "Pd", "Sc", "Pd", "Sc", "Pd", "Sc", "Pd", "Sc", "Pd", "Sc", "Pd", "Sc", "Pd", "Sc", "Pd", "Sc", "Pd", "Sc", "Pd", "Sc", "Pd", "Sc", "Pd", "Sc", "Pd"], "cartesian_positions_angstrom": [[-1.876, 6.334, -16.141], [-4.712, 7.656, -16.056], [-1.21, 0.894, -16.021], [-6.584, 3.456, -15.886], [-1.386, 3.644, -15.909], [-4.267, 4.892, -15.898], [0.59, 7.773, -15.727], [-4.924, 10.659, -15.631], [-3.957, 2.146, -15.611], [-7.038, 6.251, -15.538], [1.016, 5.033, -15.586], [-2.393, 8.852, -15.131], [-3.46, 6.352, -13.796], [-2.877, 3.893, -13.766], [-8.2, 4.277, -13.677], [0.049, 3.357, -13.502], [-0.38, 8.721, -13.38], [1.872, 6.827, -13.317], [-0.743, 5.989, -13.411], [-5.49, 8.405, -13.39], [-2.181, 1.452, -13.35], [-3.701, 10.325, -13.226], [-5.361, 3.049, -13.251], [-6.098, 5.724, -12.776], [-2.505, 8.558, -11.823], [-0.074, 1.749, -11.712], [-4.255, 6.734, -11.585], [-4.09, 11.823, -10.958], [1.345, 6.073, -10.787], [-1.796, 6.05, -10.373], [-1.162, 10.684, -10.295], [-2.419, 2.07, -10.23], [-6.358, 6.296, -10.07], [-2.024, 8.428, -9.041], [2.168, 8.131, -9.012], [2.002, 4.327, -8.882], [-6.358, 4.139, -8.743], [-2.086, 4.143, -8.739], [0.042, 8.304, -7.493], [-4.184, 4.2, -7.296], [-4.143, 8.405, -7.534], [-0.12, -0.05, -7.285], [0.015, 4.183, -7.31], [-4.17, 2.035, -5.932], [-4.178, 6.344, -5.931], [-4.175, 10.375, -5.88], [-0.008, 2.076, -5.88], [0.001, 6.294, -5.888], [2.087, 6.262, -4.428], [-2.087, 2.087, -4.428], [-2.087, 6.262, -4.428], [-2.087, 10.436, -4.428], [-6.262, 6.262, -4.428], [2.087, 8.349, -2.952], [-2.087, 4.174, -2.952], [-2.087, 8.349, -2.952], [-6.262, 4.174, -2.952], [2.087, 4.174, -2.952], [-4.174, 8.349, -1.476], [0.0, 0.0, -1.476], [0.0, 4.174, -1.476], [0.0, 8.349, -1.476], [-4.174, 4.174, -1.476], [-4.174, 10.436, 0.0], [0.0, 2.087, 0.0], [0.0, 6.262, 0.0], [-4.174, 2.087, 0.0], [-4.174, 6.262, 0.0], [-2.087, 6.262, 1.476], [-2.087, 10.436, 1.476], [-6.262, 6.262, 1.476], [2.087, 6.262, 1.476], [-2.087, 2.087, 1.476], [-2.087, 8.349, 2.952], [-6.262, 4.174, 2.952], [2.087, 4.174, 2.952], [2.087, 8.349, 2.952], [-2.087, 4.174, 2.952], [0.0, 4.174, 4.428], [0.0, 8.349, 4.428], [-4.174, 4.174, 4.428], [-4.174, 8.349, 4.428], [0.0, 0.0, 4.428], [0.002, 6.246, 5.932], [-4.18, 2.089, 5.917], [-4.196, 6.249, 5.893], [-4.167, 10.438, 5.914], [-0.005, 2.095, 5.877], [-6.285, 6.396, 7.342], [2.115, 6.275, 7.416], [-2.072, 2.022, 7.355], [-2.125, 6.199, 7.386], [-2.089, 10.366, 7.42], [-2.19, 8.254, 8.84], [-6.45, 4.286, 8.815], [-1.93, 4.051, 8.921], [2.155, 8.347, 8.966], [-6.184, 8.406, 9.012], [-4.234, 4.024, 9.975], [-0.101, 7.732, 10.247], [-4.026, 8.838, 10.646], [-4.156, 11.977, 10.589], [0.169, 4.845, 10.727], [-6.269, 6.355, 10.755], [-1.944, 2.075, 10.907], [-0.374, 10.151, 11.274], [-4.153, 5.476, 12.06], [0.24, 2.843, 12.472], [-2.517, 10.532, 12.845], [-1.334, 5.305, 13.495], [-6.391, 5.027, 13.326], [-4.578, 7.546, 13.463], [3.415, 8.459, 13.418], [0.192, 9.267, 13.573], [-1.834, 2.508, 13.677], [1.453, 4.771, 14.031], [-4.033, 3.667, 13.651], [1.186, 7.096, 14.0], [-2.064, 7.859, 13.917], [-4.641, 10.145, 14.055], [0.382, 2.376, 15.384], [-3.471, 11.915, 15.708], [-2.834, 6.283, 16.064], [-5.301, 4.9, 15.783], [-3.178, 9.096, 15.96], [2.048, 9.144, 15.819], [-0.409, 7.552, 16.049], [2.356, 6.238, 16.229], [-2.528, 3.494, 16.025], [-0.756, 10.48, 16.011], [-5.6, 7.624, 16.299], [-0.16, 4.882, 16.375], [-1.549, 5.535, 18.543], [0.916, 6.852, 18.538], [0.597, 9.68, 18.318], [-1.131, 2.705, 18.28], [-4.255, 6.904, 18.47], [-1.851, 8.355, 18.366], [-2.234, 11.126, 18.297], [-3.992, 4.122, 18.254], [1.284, 4.066, 18.594], [-4.615, 9.689, 18.526], [3.414, 8.389, 18.233], [-6.752, 5.521, 18.141], [-2.516, 3.474, 20.699], [-0.096, 4.853, 21.018], [-0.507, 7.649, 20.788], [1.977, 9.002, 20.642], [-5.384, 4.887, 20.666], [-2.966, 6.243, 21.08], [-3.244, 8.937, 20.859], [-0.81, 10.444, 20.675], [0.157, 2.065, 20.859], [-5.657, 7.612, 21.086], [2.372, 6.268, 20.864], [-3.598, 11.797, 20.732]]}}], "notes_on_the_results": {"notes": ["in cells 1 and 2 the two interfaces together are rich in the semiconductor's anions, as the search could choose among a face's endings and add atoms; a real contact with fewer to draw on could have another barrier", "at electron barriers under 0.09 eV the Fermi level is inside r²SCAN's own conduction band, whose electrons may hold the barrier up", "in all of its cells the two crystals have mixed, so the interface isn't abrupt: the barrier there is that of the mixed layer found, and not of the contact's own crystal and face, and the interface energy includes the heat of that reaction, as far as this thin cell and short search let it go", "the search could add or remove atoms at the chemical potentials given, as if from a reservoir, and the interface energy includes what that gained; had the two crystals been their only source, with pure elements left over, the same cells would give 0.19 J/m², or less if those elements reacted in turn"]}, "run_times": ["structure search with the learned potential PET-MAD, 3 runs (153 to 166 atoms): 469 to 697 s each on 16 vCPUs (Intel Xeon).", "r²SCAN relaxation in our DFT code, 2 runs (153 to 156 atoms): 155 to 164 s each on 16 vCPUs (AMD EPYC, Intel Xeon).", "r²SCAN single point in our DFT code (153 atoms): 485 s on 60 vCPUs (AMD EPYC).", "r²SCAN single point in our DFT code (156 atoms): 139 s on 60 vCPUs (AMD EPYC)."]}